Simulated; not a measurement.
{"formula": "Y3IrAu2", "space_group": "P4/mmm", "property": "electric field gradients and quadrupole couplings", "method": {"name": "r²SCAN", "program": "dft", "known_error": "These runs use's own PAW data, which differ from the ground state's."}, "notes": ["The gradients are for atoms at rest. Vzz is the tensor's principal value of largest size. A coupling is the size of eQVzz/h, for the isotope's tabulated quadrupole moment Q (Stone, IAEA, INDC(NDS)-0833, 2021). A site's number counts its element's sites in the structure's order.", "Spin–orbit coupling is left out, which can move the gradients at and beside Ir and Au. In our tests it moved some heavy elements' by next to nothing, and Bi's in Bi₂Se₃ by over half."], "caution": "Some of these results are doubtful; see the notes after them.", "values": {"sites": {"Y1": {"Vzz_1e21_V_per_m2": -1.85, "asymmetry": 0.0}, "Y2": {"Vzz_1e21_V_per_m2": 0.63, "asymmetry": 0.0}, "Ir": {"Vzz_1e21_V_per_m2": -0.85, "asymmetry": 0.0, "isotope": "191Ir", "quadrupole_coupling_size_MHz": 16.8, "highest_NQR_line_MHz": 8.38}, "Au": {"Vzz_1e21_V_per_m2": 0.39, "asymmetry": 0.0, "Vzz_axis": "along c", "isotope": "197Au", "quadrupole_coupling_size_MHz": 5.18, "highest_NQR_line_MHz": 2.59}}}, "structure": {"cell": {"a": 3.508, "c": 10.719}, "sites": [["Y", "1a", 0, 0, 0], ["Y", "2g", 0, 0, 0.3454], ["Ir", "1d", 0.5, 0.5, 0.5], ["Au", "2h", 0.5, 0.5, 0.1707]], "relaxed_in": "r²SCAN", "starting_structure": "a calculated one from the Alexandria database"}, "ground_state": {"method": "r²SCAN", "program": "dft", "energy_above_hull_meV_per_atom": 27, "magnetic_order": "none"}, "notes_on_the_results": {"notes": ["By Löwdin's projections in the DFT code, Au's d orbitals hold 9.60 electrons, and dxy + dx²−y² − (dxz + dyz)/2 − dz² is 0.00, with z along the axis of Vzz. These counts move charge from anions to cations, so they compare only between sites with like neighbours, and to about 0.03 electron. A positive imbalance makes Vzz more positive, but uneven p orbitals, which aren't counted, often outweigh it.", "The gradient at Au is less sure than the known error says. Those of linear gold(I) were 11 to 38% too small, and those of square-planar gold(III) up to 1.9 mm/s off, most of all where the measured one is near zero.", "The gradient at Ir is less sure than the known error says.", "At Y1, Y2 and Ir, a coarser mesh of k-points may change the gradient by up to a quarter, or by 0.04 × 10²¹ V/m² where it is small."]}, "run_times": {"this_property": ["r²SCAN single point with electric field gradients (6 atoms, 2,890 k-points): 32 s on 4 vCPUs (Intel Xeon).", "r²SCAN single point with electric field gradients on a coarser k-mesh as a check (6 atoms, 1,352 k-points): 12 s on 4 vCPUs (AMD EPYC).", "r²SCAN single point (6 atoms, 726 k-points): 16 s on 4 vCPUs (AMD EPYC).", "Together these used 4.0 vCPU-minutes."]}}